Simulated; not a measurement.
{"formula": "Li2PuSnBr8", "space_group": "P-1", "property": "effective masses", "method": {"name": "r²SCAN+rVV10 without spin–orbit coupling or phonons, as the bare bands' conductivity masses, averaged over each edge's carriers at 300 K", "program": "The DFT code and BoltzTraP2 26.3.1", "known_error": "We have no test on magnets or on bands as narrow as its electrons', whose masses depend strongly on the functional, and whose real carriers often hop as small polarons."}, "notes": ["A carrier's mass is the harmonic mean over directions.", "The distance to the next band is the least at one k-point, among the states within 0.1 eV of the edge.", "The moments are held in their order, which a real crystal may have lost at 300 K. Another order, even of nearly the same energy, can halve or double a heavy mass.", "Values are capped at 50 mₑ. A heavier mass is only rough, and the interpolation's noise can make it far too light.", "In reality an actinide's 5f bands are much changed by spin–orbit coupling and by correlation, which are left out, so the figures for any edge that is made of them are only a rough guide.", "The remaining notes are on the crystal's structure and ground state.", "A partly filled 5f shell has several states in r²SCAN, and a calculation can end in one that is up to 0.1 eV per atom above the lowest, with another gap and another ranking of the magnetic orders.", "r²SCAN puts the filled 5f levels of plutonium too high and the empty ones too low, so the real gap may be much wider than r²SCAN's, as it was by 1.5 to 2 eV in our tests of three dioxides.", "r²SCAN+rVV10 can choose the wrong magnetic order, or give one to a crystal that really has none."], "caution": "Some of these results are doubtful; see the notes after them.", "values": {"electron_mass_mₑ": 25, "electron_masses_by_direction_mₑ": {"at 2° from [1−10]": 10, "at 18° from [01−1]": "over 50", "at 16° from [111]": "over 50"}, "electron_density_of_states_mass_mₑ": 12, "effective_density_of_conduction_states_at_300_K_per_cm3": 9.8e+20, "distance_to_the_next_conduction_band_of_its_spin_eV": 0.08, "hole_mass_mₑ": 1.9, "hole_masses_by_direction_mₑ": {"at 6° from c": 0.84, "at 11° from [1−10]": 3.2, "at 11° from [110]": 11}, "hole_density_of_states_mass_mₑ": 2.4, "effective_density_of_valence_states_at_300_K_per_cm3": 9.3e+19, "distance_to_the_next_valence_band_of_its_spin_eV": 0.11}, "structure": {"cell": {"a": 6.701, "b": 6.872, "c": 8.595, "alpha": 72.61, "beta": 89.65, "gamma": 78.22}, "sites": [["Li", "2i", 0.4564, 0.3518, 0.6766], ["Pu", "1a", 0, 0, 0], ["Sn", "1b", 0, 0, 0.5], ["Br", "2i", 0.0919, 0.2662, 0.6998], ["Br", "2i", 0.1193, 0.2359, 0.178], ["Br", "2i", 0.3808, 0.75, 0.0403], ["Br", "2i", 0.4091, 0.7415, 0.5682]], "relaxed_in": "r²SCAN+rVV10", "starting_structure": "a calculated one from the Alexandria database"}, "ground_state": {"method": "r²SCAN+rVV10", "program": "dft", "energy_above_hull_meV_per_atom": 80, "magnetic_order": "antiferromagnetic"}, "notes_on_the_results": {"notes": ["Electrons: 10.1 mₑ at 2° from [1−10], 58 at 18° from [01−1] and 520 at 16° from [111], with a harmonic mean of 25.3. Their density-of-states mass, with all bands and valleys, is 11.5 mₑ. At the edge's own wavevector, the next band of its spin lies 0.17 eV higher. Among the states within 0.1 eV of the edge, that vertical distance falls to about 0.08 eV.", "The gap of these bands, 0.30 eV, is well under HSE06's, 0.91, so their edges may be other states than the real ones, or have other shapes.", "The magnetic cell is twice as large as the crystal's primitive cell. That folds the bands, so the next band can be the same one, brought from another wavevector.", "The remaining notes are on the crystal's structure and ground state.", "The ground state's moments on plutonium are the spins alone, without the orbital moments that spin–orbit coupling brings. The real moments on plutonium, and their order, may be quite different, or they may vanish."]}, "run_times": {"this_property": ["r²SCAN+rVV10 single point with band energies, 7 runs (24 atoms, 60 k-points, spin-polarised): from 2.5 min (bands at 42 k-points) to 19 min (bands at 277 k-points) on 16 vCPUs (Intel Xeon), summing to 49 min.", "BoltzTraP2, band interpolation and Boltzmann transport (24 atoms, 10 bands, 577 irreducible k-points): 27 s on 4 vCPUs (AMD EPYC).", "Together these used 13 vCPU-hours."]}}